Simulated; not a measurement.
{"formula": "CaNiPdSi2", "space_group": "I-4m2", "property": "optical response and colour of a metal", "method": {"name": "r²SCAN", "program": "dft", "known_error": "In our tests on 21 metals, its reflectance near 633 nm missed the measured one by 4 percentage points in the median, but by 19 to 28 in copper, TiN and AuAl₂, and in an earlier test by 38 in VN."}, "notes": ["The spectrum is that of independent particles, without local fields or spin–orbit coupling. The free electrons' damping isn't calculated, but taken as 0.1 eV. The transitions between bands are smeared by 0.1 eV, and their lifetimes, which would smooth peaks and dips, are left out.", "A reflectance is a flat surface's at normal incidence, and the colour is that of its mirror reflection in daylight. They and ε are means over polarisations. The film is free-standing and has that mean ε, and the sunlight is AM1.5G. The sphere is far smaller than the wavelength, and a value for a range is a mean over photon energy. The dip is the lowest clear local minimum from 390 to 750 nm, and its place is only rough.", "The lowest plasmon is taken as the first energy at which ε₁ rises through zero with an ε₂ under 2, or under 5 if that zero is sharp. The strongest peak of energy loss can lie far higher. Over 8 eV ε₁ often grazes zero, so the plasmon can be many eV wide, and another zero could have counted. Its energy hasn't been tested against measurement."], "structure": {"cell": {"a": 4.072, "c": 9.826}, "sites": [["Ca", "2a", 0, 0, 0], ["Ni", "2c", 0, 0.5, 0.25], ["Pd", "2d", 0, 0.5, 0.75], ["Si", "4e", 0, 0, 0.3757]], "relaxed_in": "r²SCAN", "starting_structure": "a calculated one from the Open Quantum Materials Database"}, "values": {"unscreened_plasma_energy_of_free_electrons_eV": 5.24, "polarisation_of_plasmon_and_onset": "none, as they are those of the mean ε", "lowest_plasmon_eV": 16.1, "interband_onset_eV": null, "reflectance_percent": {"450 nm": 41, "550 nm": 46, "633 nm": 55, "650 nm": 58}, "permittivity_at_633_nm": {"ε1": -4.7, "ε2": 8.8}, "dip_in_reflectance": {"wavelength_nm": 470, "reflectance_percent": 40}, "interband_ε2": {"0.5 eV": 59, "0.75 eV": 46, "1 eV": 27, "1.25 eV": 19, "1.5 eV": 13, "2 eV": 8.5, "3 eV": 10, "5 eV": 6.3}, "plasmonic_quality_−ε1/ε2_at_633_nm": 0.54, "colour_CIELAB": {"L*": 74, "a*": 6, "b*": 7, "C*": 9}, "sunlight_absorbed_by_an_opaque_piece_percent": 37, "daylight_through_a_10_nm_film_percent": 43, "width_of_hyperbolic_range_eV": 0.0, "absorption_of_a_small_sphere_in_water_um2_per_um3": {"400 to 700 nm": 26, "700 to 1350 nm": 5.9}, "mean_interband_ε2_from_800_to_2500_nm": 31}, "ground_state": {"method": "r²SCAN", "program": "dft", "energy_above_hull_meV_per_atom": 30, "magnetic_order": "none"}, "notes_on_the_results": {"notes": ["The free electrons' plasma energy is 5.24 eV (5.2 across c and 5.3 along c). The mean ε₁ first rises through zero at 2.58 eV, but with an ε₂ of 8.9 that is too damped to count as a plasmon. The lowest zero that is sharp, or has little loss, is the plasmon at 16.10 eV.", "The mean ε₂ of the transitions between bands is already over 1 at 0.3 eV, the lowest energy that is looked at, so no onset is given. A clear window, in which it stays under 1 just above the plasmon, is looked for only where the plasmon lies under 5 eV.", "At 633 nm, by axis, ε is −3.7 + 9.6i across c and −6.7 + 7.2i along c. Depending on the polarisation, it reflects 51% across c and 62% along c, a contrast of 11 points.", "The absorption of a small sphere of it in water has no strong, clear peak between 0.5 and 5 eV. The sphere's plasmon needs ε₁ near −3.5 and a small ε₂.", "From 4.06 eV to 4.53 eV, ε₁ is negative for one polarisation and positive for another, and that is the widest of several such stretches. But to count as hyperbolic it has to be larger in size than ε₂ in both, and no such range is 0.05 eV wide. Within that stretch it comes nearest at 4.36 eV, where ε is −0.45 + 6.0i across c and 1.7 + 5.8i along c."]}, "run_times": {"this_property": ["r²SCAN single point with independent-particle optics (5 atoms, 864 k-points, 70 bands, k·p interpolation between the k-points): 59 s on 4 vCPUs (AMD EPYC)."]}}